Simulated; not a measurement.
{"formula": "LiTlCdBr4", "space_group": "P2_1/m", "property": "Bader charges", "method": {"name": "r²SCAN+rVV10, with Bader's analysis of the density", "program": "our DFT code", "known_error": "In our tests on over 100 crystals, our DFT code's and VASP's mean charges of an element differed by 0.01 e in the median, and by about 0.3 e at most, in perchlorates, where our DFT code's match a calculation with all the electrons."}, "notes": ["Sites are numbered by element in the order of the structure's list, and are given only where an element's atoms differ by 0.05 e or more.", "A Bader charge is not an oxidation state: in a salt it's usually smaller, and in an alloy it also counts how the atoms share the space.", "Our own script averages the atoms' charges, and gives any maximum of the density on a bond between two like atoms of a non-metal or metalloid to those atoms.", "The values leave out spin–orbit coupling.", "The remaining notes are on the crystal's structure and ground state.", "Without spin–orbit coupling, the gap in r²SCAN+rVV10 of a halide of Tl or Pb is typically about 10% too narrow.", "With spin–orbit coupling a gap in r²SCAN+rVV10 is usually too narrow, so it needn't be nearer the real one than the gap without."], "caution": "The crystal's structure or ground state is in some doubt; see the notes after the results.", "values": {"mean_charges_e": {"Li": 0.89, "Tl": 0.73, "Cd": 1.04, "Br": -0.67}, "charges_of_unlike_sites_e": {"Br1": -0.64, "Br2": -0.71, "Br3": -0.65}, "mean_basin_volumes_Å3": {"Li": 3.7, "Tl": 32.0, "Cd": 19.2, "Br": 37.1}}, "structure": {"cell": {"a": 6.572, "b": 7.329, "c": 8.571, "beta": 100.4}, "sites": [["Li", "2e", 0.1713, 0.25, 0.3218], ["Tl", "2e", 0.3036, 0.25, 0.9406], ["Cd", "2e", 0.6911, 0.25, 0.3835], ["Br", "2e", 0.041, 0.25, 0.5764], ["Br", "2e", 0.8569, 0.25, 0.1096], ["Br", "4f", 0.4151, -0.0057, 0.2823]], "relaxed_in": "r²SCAN+rVV10", "starting_structure": "a calculated one from the Alexandria database"}, "ground_state": {"method": "r²SCAN+rVV10", "program": "our DFT code", "energy_above_hull_meV_per_atom": 78, "magnetic_order": "none"}, "notes_on_the_results": {"notes": ["The remaining notes are on the crystal's structure and ground state.", "The crystal's relaxation moved far from the starting structure."]}, "run_times": {"this_property": ["Our DFT code, r²SCAN+rVV10 single point with Bader charges (14 atoms, 112 k-points): 10 s on 16 vCPUs (Intel Xeon)."]}}